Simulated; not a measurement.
{"formula": "Ca2Ir", "space_group": "C2/m", "property": "relaxed structure and formation energy", "method": {"name": "r²SCAN", "program": "our DFT code", "known_error": "On alloys and other crystals with few anions or none in our tests, it missed measured formation enthalpies by 0.05 eV per atom and volumes by 1.5% on average. Its competing phases and elements may have used any of our builds. Put on one zero, their energies agreed within 0.13 meV per atom in nine of ten, but about one magnetic run in fifty ended in another state."}, "notes": ["A learned potential took the relaxation's first steps, and DFT finished it. No distortion of lower symmetry was looked for, except any that an order of spins or orbitals brings, so the crystal may be unstable against one.", "The values with spin–orbit coupling rest on a further run, with no atom moved. All the others leave it out. In our tests on six compounds, our DFT code and VASP differed by 0.01 eV per atom on average in the coupling's effect on the formation energy.", "The hull is built from a list of measured and predicted phases of these elements, in the same method. Most of those were relaxed by a learned potential and then loosely by DFT, which in a few left the potential's cell as it was.", "In our tests the cohesive energies of 22 transition metals missed by 0.4 eV per atom on average, and a compound carries its elements' errors in proportion.", "The states at the Fermi level are averaged over about 0.1 eV.", "A label such as Ca1 counts that element's sites, in the structure's order.", "The formation energy is relative to fcc Ca and fcc Ir."], "structure": {"cell": {"a": 10.003, "b": 4.517, "c": 7.733, "beta": 117.42}, "sites": [["Ca", "4i", 0.095, 0, 0.3697], ["Ca", "4i", 0.3027, 0, 0.8926], ["Ir", "4i", 0.3918, 0, 0.3292]], "relaxed_in": "r²SCAN", "before_relaxation": {"source": "a calculated one from the Alexandria database", "space_group": "C2/m", "cell": {"a": 10.713, "b": 4.41, "c": 7.882, "beta": 121.09}, "sites": [["Ca", "4i", 0.0899, 0, 0.3722], ["Ca", "4i", 0.3089, 0, 0.9046], ["Ir", "4i", 0.3752, 0, 0.3366]]}}, "values": {"formation_energy_eV_per_atom": -0.327, "energy_above_hull_meV_per_atom": 44, "cohesive_energy_eV_per_atom": 4.09, "band_gap_eV": 0.0, "states_at_fermi_level_per_eV_per_atom": 0.28, "unenhanced_sommerfeld_coefficient_mJ_per_K2_per_mol_of_atoms": 0.67, "density_g_per_cm3": 5.83, "volume_Å3_per_atom": 25.85, "magnetic_order": "none", "formation_energy_with_spin_orbit_eV_per_atom": -0.306, "band_gap_with_spin_orbit_eV": 0.0, "states_at_fermi_level_with_spin_orbit_per_eV_per_atom": 0.28, "dimensions_of_bonding": 3, "is_polar": false, "nearest_neighbours_Å": {"Ir–Ir": 2.53, "Ca–Ir": 2.96}, "neighbours": {"Ca1": "5 Ir (2 at 2.96, 1 at 3.13 and 2 at 3.20 Å) and 7 Ca at 3.35 to 3.61 Å", "Ca2": "3 Ir (2 at 2.96 and 1 at 3.07 Å) and 7 Ca at 3.25 to 3.60 Å", "Ir": "1 Ir at 2.53 Å and 8 Ca at 2.96 to 3.20 Å"}, "lowest_mixture_of_other_formulas": [{"formula": "Ca5Ir2", "space_group": "C2/c", "share_of_atoms": 0.875, "formation_energy_eV_per_atom": -0.347, "structure_is_from": "Alexandria"}, {"formula": "CaIr2", "space_group": "P6_3/mmc", "share_of_atoms": 0.125, "formation_energy_eV_per_atom": -0.545, "structure_is_by_analogy": true}], "energy_above_that_mixture_meV_per_atom": 44}, "notes_on_the_results": {"notes": ["Another structure of this formula, one from Alexandria in space group I4/mcm, lies 9 meV per atom above the crystal.", "No lower state came from starting with parallel spins.", "Its electrons could fill whole bands, but these overlap the next by at least 1.05 eV."]}, "run_times": {"relaxation_and_ground_state": ["The learned potential PET-MAD, first guess at the structure, which DFT may not use (6 atoms): 12 s on 4 vCPUs (Intel Xeon).", "Our DFT code, r²SCAN single point, 5 runs (6 atoms): from 15 s (240 k-points, light settings) to 35 s (576 k-points) on 4 vCPUs (Intel Xeon), summing to 2.0 min.", "Our DFT code, r²SCAN relaxation, 3 runs (6 atoms): from 6 s (240 k-points, 5 steps) to 33 s (576 k-points, 4 steps) on 16 vCPUs (Intel Xeon), summing to 52 s.", "Our DFT code, r²SCAN single point with band energies (6 atoms, 288 k-points, bands at 378 k-points): 11 s on 16 vCPUs (AMD EPYC).", "Our DFT code, r²SCAN single point with density of states (6 atoms, 120 k-points, 960-point k-mesh for the density of states): 8 s on 16 vCPUs (AMD EPYC).", "Our DFT code, r²SCAN+SOC single point with density of states (6 atoms, 120 k-points, 960-point k-mesh for the density of states): 42 s on 16 vCPUs (Intel Xeon).", "Together these used 39 vCPU-minutes."]}}